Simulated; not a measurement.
{"formula": "Tl2SiTe3", "space_group": "P-1", "property": "relaxed structure and formation energy", "method": {"name": "r²SCAN+rVV10", "program": "our DFT code"}, "notes": ["The values with spin–orbit coupling rest on a further run, with no atom moved. All the others leave it out. In our tests on six compounds, our DFT code and VASP differed by 0.01 eV per atom on average in the coupling's effect on the formation energy.", "The hull is built from a list of measured and predicted phases of these elements, in the same method. Most of those were relaxed by a learned potential and then loosely by DFT, which in a few left the potential's cell as it was.", "Without spin–orbit coupling, which lowers free atoms of Tl, Pb, Bi and Po, the cohesive energy is too high.", "A label such as Tl1 counts that element's sites, in the structure's order.", "The formation energy is relative to hcp Tl, diamond Si and trigonal Te.", "Without spin–orbit coupling, a narrow gap in r²SCAN+rVV10 of a compound of Sb, Te, Hg or Tl can be too wide as well as too narrow."], "structure": {"cell": {"a": 7.268, "b": 7.342, "c": 9.07, "alpha": 91.07, "beta": 110.03, "gamma": 114.49}, "sites": [["Tl", "2i", 0.1121, 0.4563, 0.3363], ["Tl", "2i", 0.2339, 0.1728, 0.8944], ["Si", "2i", 0.428, 0.0535, 0.312], ["Te", "2i", 0.2259, 0.9619, 0.503], ["Te", "2i", 0.2261, 0.7771, 0.0744], ["Te", "2i", 0.489, 0.5953, 0.7373]], "relaxed_in": "r²SCAN+rVV10", "before_relaxation": {"source": "a calculated one from the Alexandria database", "space_group": "P-1", "cell": {"a": 7.392, "b": 7.42, "c": 9.461, "alpha": 90.37, "beta": 112.11, "gamma": 113.69}, "sites": [["Tl", "2i", 0.1228, 0.4549, 0.3354], ["Tl", "2i", 0.2566, 0.1703, 0.9034], ["Si", "2i", 0.4334, 0.0491, 0.3159], ["Te", "2i", 0.2175, 0.958, 0.4851], ["Te", "2i", 0.2399, 0.7762, 0.0829], ["Te", "2i", 0.4842, 0.6019, 0.7351]]}}, "values": {"formation_energy_eV_per_atom": -0.242, "energy_above_hull_meV_per_atom": 22, "cohesive_energy_eV_per_atom": 3.08, "band_gap_eV": 0.92, "gap_is_direct": false, "least_direct_gap_eV": 1.12, "density_g_per_cm3": 6.7, "volume_Å3_per_atom": 33.87, "magnetic_order": "none", "formation_energy_with_spin_orbit_eV_per_atom": -0.196, "band_gap_with_spin_orbit_eV": 0.82, "least_direct_gap_with_spin_orbit_eV": 1.02, "dimensions_of_bonding": 3, "is_polar": false, "nearest_neighbours_Å": {"Si–Te": 2.47, "Tl–Te": 3.23}, "neighbours": {"Tl1": "6 Te at 3.35 to 3.74 Å [1 more Te at 4.04 Å]", "Tl2": "7 Te at 3.23 to 3.82 Å and 1 Si at 3.82 Å", "Si": "4 Te at 2.47 to 2.56 Å [SiTe₄ tetrahedron, angles 96 to 117°]", "Te1": "2 Si at 2.55 and 2.56 Å (84° apart) and 4 Tl (1 at 3.63, 2 at 3.74 and 1 at 3.82 Å)", "Te2": "1 Si at 2.47 Å and 5 Tl at 3.35 to 3.70 Å", "Te3": "1 Si at 2.48 Å and 4 Tl at 3.23 to 3.54 Å"}, "shortest_distances_of_other_pairs_Å": {"Si–Si": 3.42, "Tl–Tl": 4.0}, "lowest_mixture_of_other_formulas": [{"formula": "Tl3SiTe3", "space_group": "P-1", "share_of_atoms": 0.467, "formation_energy_eV_per_atom": -0.309, "structure_is_from": "the Materials Project"}, {"formula": "Tl2Si2Te5", "space_group": "C2/c", "share_of_atoms": 0.3, "formation_energy_eV_per_atom": -0.209, "structure_is_by_analogy": true}, {"formula": "Tl2SiTe4", "space_group": "P2_1/c", "share_of_atoms": 0.233, "formation_energy_eV_per_atom": -0.229, "structure_is_by_analogy": true}], "energy_above_that_mixture_meV_per_atom": 18}, "notes_on_the_results": {"notes": ["DFT reaches this structure both by itself and after a learned potential has taken the relaxation's first steps. No distortion of lower symmetry was looked for, except any that an order of spins or orbitals brings, so the crystal may be unstable against one.", "Through its 6 Te, Tl1 shares edges with 8 Tl and 2 Si, and corners with 4 Tl (Tl–Te–Tl 103 to 161°) and 4 Si. Through its 7 Te, Tl2 shares edges with 9 Tl and 3 Si, and corners with 6 Tl and 3 Si. Through its 4 Te, Si shares edges with 5 Tl and 1 Si, and corners with 7 Tl.", "The crystal lies 22 meV per atom above another structure of this formula, one built by analogy with a form of Tl₂GeTe₃, in space group Pnma. That structure has a formation energy of −0.264 eV per atom and 32.4 Å³ per atom, and is listed with 48 atoms in its primitive cell. On its own mesh of k-points, that structure's gap is 1.0 eV in r²SCAN+rVV10 (a full calculation, which looks between those k-points, may find it up to 1 eV narrower, or closed).", "No moments survive from a start with parallel spins.", "The band gap is indirect, from a point near k = (0.39, 0.09, −0.16) to a point near k = (0, 0.33, −0.27). The least direct gap lies at a point near k = (−0.57, 0.37, 0.05). Here k is in the reciprocal axes of the conventional cell."], "on_the_method": {"known_error": "On compounds with a large volume per atom in our tests, it missed measured formation enthalpies by 0.06 eV per atom and volumes by 1.7% on average. Its competing phases and elements may have used any of our builds. Put on one zero, their energies agreed within 0.13 meV per atom in nine of ten, but about one magnetic run in fifty ended in another state."}}, "run_times": {"relaxation_and_ground_state": ["The learned potential PET-MAD, first guess at the structure, which DFT may not use (12 atoms): 11 s on 4 vCPUs (AMD EPYC).", "Our DFT code, r²SCAN+rVV10 single point, 3 runs (12 atoms): from 10 s (48 k-points) to 22 s (36 k-points, spin-polarised) on 16 vCPUs, summing to 43 s.", "Our DFT code, r²SCAN+rVV10 relaxation, 5 runs (12 atoms): from 10 s (18 k-points, 2 steps) to 27 s (36 k-points, 11 steps) on 16 vCPUs (Intel Xeon), summing to 88 s.", "Our DFT code, r²SCAN+rVV10 single point with band energies, 5 runs (12 atoms, 60 k-points): from 10 s (bands at 15 k-points) to 34 s (bands at 196 k-points) on 16 vCPUs (Intel Xeon), summing to 97 s.", "Our DFT code, r²SCAN+rVV10+SOC single point with band energies (12 atoms, 48 k-points, bands at 15 k-points): 36 s on 16 vCPUs (Intel Xeon).", "Together these used 71 vCPU-minutes."]}}